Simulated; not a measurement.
{"formula": "CaNbO4", "space_group": "P-1", "property": "surface energy and band edges", "of": {"face": "(1 1 0)", "termination": "O, with O at 0.27 Å and CaNb at 0.69 Å beneath it as cut"}, "method": {"name": "r²SCAN on a slab, with HSE06 for the band edges that are marked so", "program": "dft", "known_error": "In our tests on ten faces, ionisation energies were on average 0.4 eV off in HSE06 and 0.8 in r²SCAN, and up to 1.1 and 1.7 too low (MgO), and seven faces' affinities 0.3 and 0.4 eV off on average, and up to 0.9 and 1.2; the surface energy is untested."}, "notes": ["The band edges are the crystal's own, and leave out the face's states in the gap.", "The cut breaks 4.4 Ca–O (2.35 Å) and 4.4 Nb–O (2.01 Å) bonds per nm², for the two new faces together.", "The slab is bare and stoichiometric. A learned potential (PET-OMat) chose its cut and starting positions, from which r²SCAN relaxed it, with its middle held. A reconstruction may have been missed.", "The remaining notes are on the crystal's structure and ground state.", "In a wide-gap oxide of Ti, V, Nb, Ta, Mo or W, the gap in r²SCAN is typically 0 to 15% below the measured edge of absorption, by our tests."], "values": {"surface_energy_J_per_m2": 0.64, "ionisation_energy_eV": 6.42, "electron_affinity_eV": 2.9, "ionisation_energy_hse06_eV": 7.22, "electron_affinity_hse06_eV": 2.52, "gap_at_face_eV": 3.26, "filled_surface_states_above_valence_top_eV": 0.26, "tensile_surface_stress_averaged_over_directions_N_per_m": 1.0, "outer_atoms_move_out_from_slab_middle_A": {"O": 0.0}}, "structure": {"cell": {"a": 5.289, "b": 5.408, "c": 6.408, "alpha": 70.84, "beta": 78.31, "gamma": 83.44}, "sites": [["Ca", "2i", 0.2029, 0.4249, 0.235], ["Nb", "2i", 0.2723, 0.0827, 0.8496], ["O", "2i", 0.0158, 0.8058, 0.9269], ["O", "2i", 0.1766, 0.3476, 0.6175], ["O", "2i", 0.4873, 0.0544, 0.3848], ["O", "2i", 0.4966, 0.7532, 0.041]], "relaxed_in": "r²SCAN", "starting_structure": "a calculated one from the Alexandria database", "slab": {"atoms": 60, "thickness_A": 18.6, "surface_cell": {"a": 6.41, "b": 7.12, "gamma": 95.7}}}, "ground_state": {"method": "r²SCAN", "program": "dft", "energy_above_hull_meV_per_atom": 67, "magnetic_order": "none"}, "run_times": {"this_property": ["The learned potential PET-OMat, first guess at the structure, which DFT may not use (12 atoms): 11 s on 4 vCPUs (AMD EPYC).", "The learned potential PET-OMat, screening and relaxations of candidate slabs, 3 runs (at most 128 atoms): from 70 s (1 face) to 7.8 min (14 faces) on 16 vCPUs (AMD EPYC), summing to 11 min.", "r²SCAN relaxation in a fixed cell, 7 runs (cell with vacuum): from 11 s (24 atoms, 9 k-points, 7 steps) to 49 s (36 atoms, 49 k-points, 5 steps) on 16 vCPUs (AMD EPYC), summing to 3.1 min.", "r²SCAN single point, 8 runs: from 9 s (12 atoms, 6×6×6 k-mesh) to 57 s (36 atoms, 110 k-points, cell with vacuum) on 16 vCPUs (AMD EPYC), summing to 3.0 min.", "r²SCAN single point, 5 runs: from 10 s (12 atoms, 84 k-points) to 29 s (24 atoms, 16 k-points, cell with vacuum) on 4 vCPUs (AMD EPYC), summing to 91 s.", "r²SCAN single point with band energies, 2 runs (cell with vacuum): 25 s (36 atoms, 16 k-points, bands at 29 k-points) and 45 s (60 atoms, 12 k-points, bands at 20 k-points) on 16 vCPUs (AMD EPYC).", "r²SCAN single point with band energies, 2 runs (12 atoms, bands at 1 k-point): 7 s (36 k-points) and 9 s (48 k-points) on 4 vCPUs (AMD EPYC).", "HSE06 single point with band energies (12 atoms, 36 k-points, bands at 7 k-points): 18 s on 16 vCPUs (AMD EPYC).", "HSE06 single point, 3 runs (cell with vacuum): from 25 s (24 atoms, 6 k-points) to 60 s (24 atoms, 16 k-points) on 16 vCPUs (AMD EPYC), summing to 2.0 min.", "Together these used 5.5 vCPU-hours.", "These runs were for 3 cuts of its faces together."]}}